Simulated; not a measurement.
{"formula": "Ni2RhPt3", "space_group": "P4/mmm", "property": "relaxed structure and formation energy", "method": {"name": "r²SCAN", "program": "dft", "known_error": "On magnetic metals in our tests, it missed measured formation enthalpies by 0.08 eV per atom and volumes by 2% on average. Its competing phases and elements may have used any of our builds. Put on one zero, their energies agreed within 0.13 meV per atom in nine of ten, but about one magnetic run in fifty ended in another state."}, "notes": ["A learned potential took the relaxation's first steps, and DFT finished it. No distortion of lower symmetry was looked for, except any that an order of spins or orbitals brings, so the crystal may be unstable against one.", "The values with spin–orbit coupling rest on a further run, with no atom moved and the spins started along c. All the others leave it out.", "The hull is built from a list of measured and predicted phases of these elements, in the same method. Most of those were relaxed by a learned potential and then loosely by DFT, which in a few left the potential's cell as it was.", "In our tests the cohesive energies of 22 transition metals missed by 0.4 eV per atom on average, and a compound carries its elements' errors in proportion.", "The states at the Fermi level are averaged over about 0.1 eV.", "A label such as Pt1 counts that element's sites, in the structure's order.", "The formation energy is relative to ferromagnetic fcc Ni, fcc Rh and fcc Pt.", "Our list of phases has no other structure of this formula, so none was compared.", "The magnetic orders were compared without spin–orbit coupling, which is strong on Rh, and can change which is lowest.", "r²SCAN can give a metal moments that are too large, or that the real one lacks, and can choose the wrong order."], "structure": {"cell": {"a": 2.714, "c": 11.114}, "sites": [["Ni", "2g", 0, 0, 0.3393], ["Rh", "1a", 0, 0, 0], ["Pt", "1d", 0.5, 0.5, 0.5], ["Pt", "2h", 0.5, 0.5, 0.1789]], "relaxed_in": "r²SCAN", "before_relaxation": {"source": "a calculated one from the Alexandria database", "space_group": "P4/mmm", "cell": {"a": 2.735, "c": 11.21}, "sites": [["Ni", "2g", 0, 0, 0.3387], ["Rh", "1a", 0, 0, 0], ["Pt", "1d", 0.5, 0.5, 0.5], ["Pt", "2h", 0.5, 0.5, 0.1774]]}}, "values": {"formation_energy_eV_per_atom": -0.095, "energy_above_hull_meV_per_atom": 11, "cohesive_energy_eV_per_atom": 5.39, "band_gap_eV": 0.0, "states_at_fermi_level_per_eV_per_atom": 0.99, "unenhanced_sommerfeld_coefficient_mJ_per_K2_per_mol_of_atoms": 2.33, "density_g_per_cm3": 16.34, "volume_Å3_per_atom": 13.65, "magnetic_order": "ferromagnetic", "kind_of_order_is_decided_in_this_method": true, "net_moment_μB_per_formula_unit": 4.07, "formation_energy_with_spin_orbit_eV_per_atom": -0.088, "band_gap_with_spin_orbit_eV": 0.0, "states_at_fermi_level_with_spin_orbit_per_eV_per_atom": 1.06, "dimensions_of_bonding": 3, "is_polar": false, "nearest_neighbours_Å": {"Ni–Pt": 2.62, "Rh–Rh": 2.71}, "neighbours": {"Ni": "8 Pt at 2.62 Å and 4 Ni at 2.71 Å [cuboctahedron]", "Rh": "4 Rh at 2.71 Å and 8 Pt at 2.76 Å [cuboctahedron]", "Pt1": "8 Ni at 2.62 Å and 4 Pt at 2.71 Å [cuboctahedron]", "Pt2": "4 Ni at 2.62 Å, 4 Pt at 2.71 Å and 4 Rh at 2.76 Å [cuboctahedron]"}, "shortest_distances_of_other_pairs_Å": {"Ni–Rh": 3.77}, "lowest_mixture_of_other_formulas": [{"formula": "NiPt2", "space_group": "I4/mmm", "share_of_atoms": 0.5, "formation_energy_eV_per_atom": -0.125, "structure_is_from": "Alexandria"}, {"formula": "NiPt", "space_group": "P4/mmm", "share_of_atoms": 0.333, "formation_energy_eV_per_atom": -0.132, "structure_is_from": "the Materials Project"}, {"formula": "Rh", "share_of_atoms": 0.167}], "energy_above_that_mixture_meV_per_atom": 11}, "run_times": {"relaxation_and_ground_state": ["The learned potential PET-OMat, first guess at the structure, which DFT may not use (6 atoms): 8 s on 4 vCPUs (AMD EPYC).", "r²SCAN single point, 24 runs: from 9 s (6 atoms, 98 k-points, spin-polarised) to 49 s (12 atoms, 200 k-points, spin-polarised, light settings) on 4 vCPUs (AMD EPYC), summing to 8.9 min.", "r²SCAN single point, 5 runs (12 atoms, spin-polarised): from 9 s (200 k-points, light settings) to 20 s (675 k-points) on 16 vCPUs (AMD EPYC), summing to 59 s.", "r²SCAN relaxation, 6 runs (spin-polarised): from 10 s (6 atoms, 484 k-points, 5 steps) to 80 s (12 atoms, 252 k-points, 9 steps) on 16 vCPUs, summing to 3.2 min.", "r²SCAN single point with band energies (6 atoms, 1,350 k-points, bands at 241 k-points, spin-polarised): 17 s on 16 vCPUs (AMD EPYC).", "r²SCAN single point with density of states (6 atoms, 363 k-points, 2,904-point k-mesh for the density of states, spin-polarised): 12 s on 16 vCPUs (AMD EPYC).", "r²SCAN+SOC single point with density of states (6 atoms, 363 k-points, 2,904-point k-mesh for the density of states): 23 s on 16 vCPUs (AMD EPYC).", "Together these used 2.0 vCPU-hours."]}}